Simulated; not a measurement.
{"series": "The ions of MF2(NMe2)2, in the gas", "what_changes": "the central atom, M", "about": "These values are gathered from the members' own records, and the series may have further members that aren't given here. A pair of members is compared in the methods that have both. The methods disagree on it if two put it in opposite orders, each by more than any stated margin, and it's otherwise too close to tell if one is within that margin. Signs are counted likewise. A percentage is null where the mean size is within the margin. Agreement between methods doesn't show that they're right.", "quantities": [{"quantity": "the vertical ionisation energy, in eV", "methods_and_checks": ["Single points in PySCF, in a triple-zeta basis with diffuse functions (quadruple zeta for CCSD(T)), on ωB97X-D3(BJ) structures, with a shared spin–orbit shift and, unless the value is vertical, zero-point energy. A member may never have been made. The check that follows covers only the members that are marked as within it. On 24 measured vertical ionisation energies of transition metals' compounds (d⁰ and d¹⁰ halides and oxides, metallocenes and two carbonyls), ωB97M-V is off by a mean of 0.22 eV (2.3%), which passes the limit of 5% that was set beforehand, as do its trends."], "members": [{"member": "TiF2(NMe2)2", "ωB97M-V": 8.46, "PBE0-D3(BJ)": 8.32, "r²SCAN-D4": 8.17, "B2GP-PLYP-D3(BJ)": 8.44}, {"member": "ZrF2(NMe2)2", "ωB97M-V": 8.39, "PBE0-D3(BJ)": 8.22, "r²SCAN-D4": 7.98, "B2GP-PLYP-D3(BJ)": 8.39}, {"member": "HfF2(NMe2)2", "ωB97M-V": 8.4, "PBE0-D3(BJ)": 8.21, "r²SCAN-D4": 7.96, "B2GP-PLYP-D3(BJ)": 8.4}], "agreement": {"margin": 0.05, "all methods": {"on_each_member's_sign": {"agree": 3, "disagree": 0}, "on_each_pair's_order": {"agree": 0, "disagree": 0, "too_close_to_tell": 3}}, "PBE0-D3(BJ) against ωB97M-V": {"on_each_member's_sign": {"agree": 3, "disagree": 0}, "on_each_pair's_order": {"agree": 2, "disagree": 0, "too_close_to_tell": 1}, "mean_difference": -0.167, "mean_absolute_difference_as_percent_of_the_mean_size": 2.0, "mean_absolute_difference_in_changes_between_members_as_percent_of_their_mean_size": null}, "r²SCAN-D4 against ωB97M-V": {"on_each_member's_sign": {"agree": 3, "disagree": 0}, "on_each_pair's_order": {"agree": 2, "disagree": 0, "too_close_to_tell": 1}, "mean_difference": -0.38, "mean_absolute_difference_as_percent_of_the_mean_size": 4.5, "mean_absolute_difference_in_changes_between_members_as_percent_of_their_mean_size": null}, "B2GP-PLYP-D3(BJ) against ωB97M-V": {"on_each_member's_sign": {"agree": 3, "disagree": 0}, "on_each_pair's_order": {"agree": 0, "disagree": 0, "too_close_to_tell": 3}, "mean_difference": -0.00667, "mean_absolute_difference_as_percent_of_the_mean_size": 0.1, "mean_absolute_difference_in_changes_between_members_as_percent_of_their_mean_size": null}}}, {"quantity": "the adiabatic ionisation energy, in eV", "methods_and_checks": ["Single points in PySCF, in a triple-zeta basis with diffuse functions (quadruple zeta for CCSD(T)), on ωB97X-D3(BJ) structures, with a shared spin–orbit shift and, unless the value is vertical, zero-point energy. A member may never have been made. Each ion has the lowest form that any start reached. Other isomers weren't searched for, and may lie lower. The check that follows covers only the members that are marked as within it. On 23 measured adiabatic ionisation energies of transition metals' compounds (small oxides, carbonyls, Cp compounds and three monofluorides), ωB97M-V is off by a mean of 0.22 eV (2.9%), which passes the limit of 5% that was set beforehand, as do its trends."], "members": [{"member": "TiF2(NMe2)2", "note": "In the reference determinant of B2GP-PLYP-D3(BJ), TiF2(NMe2)2⁺ is a mixture of spins (⟨S²⟩ is 1.07, against 0.75 for a pure doublet), which makes B2GP-PLYP-D3(BJ) less sure.", "ωB97M-V": 7.7, "PBE0-D3(BJ)": 7.5, "r²SCAN-D4": 7.37, "B2GP-PLYP-D3(BJ)": 7.95}, {"member": "ZrF2(NMe2)2", "ωB97M-V": 7.65, "PBE0-D3(BJ)": 7.44, "r²SCAN-D4": 7.3, "B2GP-PLYP-D3(BJ)": 7.63}, {"member": "HfF2(NMe2)2", "ωB97M-V": 7.76, "PBE0-D3(BJ)": 7.51, "r²SCAN-D4": 7.35, "B2GP-PLYP-D3(BJ)": 7.72}], "agreement": {"margin": 0.05, "all methods": {"on_each_member's_sign": {"agree": 3, "disagree": 0}, "on_each_pair's_order": {"agree": 0, "disagree": 1, "too_close_to_tell": 2}}, "PBE0-D3(BJ) against ωB97M-V": {"on_each_member's_sign": {"agree": 3, "disagree": 0}, "on_each_pair's_order": {"agree": 1, "disagree": 0, "too_close_to_tell": 2}, "mean_difference": -0.22, "mean_absolute_difference_as_percent_of_the_mean_size": 2.9, "mean_absolute_difference_in_changes_between_members_as_percent_of_their_mean_size": 45.5}, "r²SCAN-D4 against ωB97M-V": {"on_each_member's_sign": {"agree": 3, "disagree": 0}, "on_each_pair's_order": {"agree": 0, "disagree": 0, "too_close_to_tell": 3}, "mean_difference": -0.363, "mean_absolute_difference_as_percent_of_the_mean_size": 4.7, "mean_absolute_difference_in_changes_between_members_as_percent_of_their_mean_size": 72.7}, "B2GP-PLYP-D3(BJ) against ωB97M-V": {"on_each_member's_sign": {"agree": 3, "disagree": 0}, "on_each_pair's_order": {"agree": 1, "disagree": 1, "too_close_to_tell": 1}, "mean_difference": 0.0633, "mean_absolute_difference_as_percent_of_the_mean_size": 1.3, "mean_absolute_difference_in_changes_between_members_as_percent_of_their_mean_size": 263.6}}}, {"quantity": "the adiabatic electron affinity, in eV", "methods_and_checks": ["Single points in PySCF, in a triple-zeta basis with diffuse functions (quadruple zeta for CCSD(T)), on ωB97X-D3(BJ) structures, with a shared spin–orbit shift and, unless the value is vertical, zero-point energy. A member may never have been made. Each ion has the lowest form that any start reached. Other isomers weren't searched for, and may lie lower. The check that follows covers only the members that are marked as within it. On 36 measured adiabatic electron affinities of transition metals' compounds (mostly oxides and carbonyls, with only two halides), ωB97M-V is off by a mean of 0.20 eV (9.8%), which passes the limit of 12% that was set beforehand, as do its trends."], "members": [{"member": "TiF2(NMe2)2", "ωB97M-V": 0.92, "PBE0-D3(BJ)": 0.74, "r²SCAN-D4": 0.41, "B2GP-PLYP-D3(BJ)": 0.6}, {"member": "ZrF2(NMe2)2", "note": "In ωB97M-V the anion lies above the neutral and a free electron, so it's at best metastable.", "ωB97M-V": -0.02, "PBE0-D3(BJ)": -0.08, "r²SCAN-D4": 0.0, "B2GP-PLYP-D3(BJ)": -0.09}, {"member": "HfF2(NMe2)2", "note": "In ωB97M-V the anion lies above the neutral and a free electron, so it's at best metastable.", "ωB97M-V": -0.18, "PBE0-D3(BJ)": -0.18, "r²SCAN-D4": -0.13, "B2GP-PLYP-D3(BJ)": -0.19}], "agreement": {"margin": 0.05, "all methods": {"on_each_member's_sign": {"agree": 2, "disagree": 0, "too_close_to_tell": 1}, "on_each_pair's_order": {"agree": 3, "disagree": 0}}, "PBE0-D3(BJ) against ωB97M-V": {"on_each_member's_sign": {"agree": 2, "disagree": 0, "too_close_to_tell": 1}, "on_each_pair's_order": {"agree": 3, "disagree": 0}, "mean_difference": -0.08, "mean_absolute_difference_as_percent_of_the_mean_size": 21.4, "mean_absolute_difference_in_changes_between_members_as_percent_of_their_mean_size": 16.4}, "r²SCAN-D4 against ωB97M-V": {"on_each_member's_sign": {"agree": 2, "disagree": 0, "too_close_to_tell": 1}, "on_each_pair's_order": {"agree": 3, "disagree": 0}, "mean_difference": -0.147, "mean_absolute_difference_as_percent_of_the_mean_size": 51.8, "mean_absolute_difference_in_changes_between_members_as_percent_of_their_mean_size": 50.9}, "B2GP-PLYP-D3(BJ) against ωB97M-V": {"on_each_member's_sign": {"agree": 2, "disagree": 0, "too_close_to_tell": 1}, "on_each_pair's_order": {"agree": 3, "disagree": 0}, "mean_difference": -0.133, "mean_absolute_difference_as_percent_of_the_mean_size": 35.7, "mean_absolute_difference_in_changes_between_members_as_percent_of_their_mean_size": 28.2}}}, {"quantity": "the peak of the total cross section for ionisation by electrons, in Å²", "methods_and_checks": ["The binary-encounter-Bethe (BEB) model, on PySCF's Hartree–Fock orbitals with its threshold moved to DFT's ionisation energy, or on G₀W₀'s levels from ωB97X-D3(BJ). Both have core potentials beyond Ne. On 1 measured peak cross section of a transition metal's compound, BEB on Hartree–Fock's levels is off by 0.30 Å² (2.0%), but that is too few to judge."], "members": [{"member": "TiF2(NMe2)2", "BEB on Hartree–Fock's levels": 19.3, "BEB on G₀W₀'s levels": 22.5}, {"member": "ZrF2(NMe2)2", "BEB on Hartree–Fock's levels": 20.1, "BEB on G₀W₀'s levels": 23.3}, {"member": "HfF2(NMe2)2", "BEB on Hartree–Fock's levels": 20.0, "BEB on G₀W₀'s levels": 23.1}], "agreement": {"BEB on G₀W₀'s levels against BEB on Hartree–Fock's levels": {"on_each_member's_sign": {"agree": 3, "disagree": 0}, "on_each_pair's_order": {"agree": 3, "disagree": 0}, "mean_difference": 3.17, "mean_absolute_difference_as_percent_of_the_mean_size": 16.0, "mean_absolute_difference_in_changes_between_members_as_percent_of_their_mean_size": 12.5}}}, {"quantity": "the mean static electronic polarisability, in Å³", "methods_and_checks": ["ωB97M-V without its VV10 term, in PySCF, with all electrons in x2c-TZVPPall and diffuse functions. The polarisability is the electronic part alone, from the dipole in small static fields. The check that follows covers only the members that are marked as within it. On 16 measured polarisabilities (of hydrides, halides, three metallocenes and OsO4), ωB97M-V is off by a mean of 0.31 Å³ (3.6%), which passes the limit of 6% that was set beforehand, as do its trends."], "members": [{"member": "TiF2(NMe2)2", "ωB97M-V": 16.0}, {"member": "ZrF2(NMe2)2", "ωB97M-V": 16.3}, {"member": "HfF2(NMe2)2", "ωB97M-V": 16.0}]}]}